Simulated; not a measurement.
{"formula": "Na2InPuBr6", "space_group": "R3", "property": "Bader charges", "method": {"name": "r²SCAN+U (U = 1 eV on Pu), with Bader's analysis of the density", "program": "our DFT code", "known_error": "In our tests on over 100 crystals, our DFT code's and VASP's mean charges of an element differed by 0.01 e in the median, and by about 0.3 e at most, in perchlorates, where our DFT code's match a calculation with all the electrons."}, "notes": ["A Bader charge is not an oxidation state: in a salt it's usually smaller, and in an alloy it also counts how the atoms share the space.", "Our own script averages the atoms' charges, and gives any maximum of the density on a bond between two like atoms of a non-metal or metalloid to those atoms.", "The values leave out spin–orbit coupling.", "The remaining notes are on the crystal's structure and ground state.", "r²SCAN+U can choose the wrong magnetic order, or give one to a crystal that really has none."], "caution": "The crystal's structure or ground state is in some doubt; see the notes after the results.", "structure": {"cell": {"a": 7.564, "c": 20.65}, "sites": [["Na", "3a", 0, 0, 0], ["Na", "3a", 0, 0, 0.486], ["In", "3a", 0, 0, 0.1966], ["Pu", "3a", 0, 0, 0.6793], ["Br", "9b", -0.0018, 0.3422, 0.4172], ["Br", "9b", 0.0188, 0.6179, 0.2554]], "relaxed_in": "r²SCAN+U (U = 1 eV on Pu)", "starting_structure": "a calculated one from the Alexandria database"}, "values": {"mean_charges_e": {"Na": 0.88, "In": 0.76, "Pu": 1.95, "Br": -0.75}, "mean_basin_volumes_Å3": {"Na": 10.0, "In": 32.6, "Pu": 22.0, "Br": 43.3}}, "ground_state": {"method": "r²SCAN+U", "program": "our DFT code", "energy_above_hull_meV_per_atom": 18, "magnetic_order": "ferromagnetic", "kind_of_order_is_decided_in_this_method": false}, "notes_on_the_results": {"notes": ["The remaining notes are on the crystal's structure and ground state.", "The ground state's moments on plutonium are the spins alone, without the orbital moments that spin–orbit coupling brings. The real moments on plutonium, and their order, may be quite different, or they may vanish.", "The magnetic order is undecided, since the lowest states are too close to rank with confidence. The spins lie 7.6 Å or more apart and hardly couple, so they would be paramagnetic at all but the lowest temperatures.", "The gap depends on the order: in r²SCAN+U and on the same k-points, another state, with opposed spins and no net moment, has a gap that is 0.07 eV wider.", "An order of the f orbitals strains the crystal by up to 0.2% and shifts atoms by up to 0.04 Å, which is averaged out in the structure that is given."]}, "run_times": {"this_property": ["Our DFT code, r²SCAN+U single point with Bader charges (10 atoms, 144 k-points, spin-polarised): 1.8 min on 16 vCPUs (Intel Xeon)."]}}